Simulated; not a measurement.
{"guest": "In", "face": "CoSi(100)", "about": "In in place of Si, from the face inwards. That bears on whether it gathers at the face of a growing film of CoSi, or is buried in it. The face was cut from the crystal with a = 4.42 Å, with Co and Si outermost. In r²SCAN+rVV10 a thinner clean slab has a lower magnetic state, which isn't used.", "method": "Plane-wave PAW DFT in VASP 6.6.1, with its usual datasets at 450 eV. rev-vdW-DF2 made the structures, from the proposals of the learned potential PET-MAD. RPBE, BEEF-vdW and r²SCAN+rVV10 are single points on those, with all lengths scaled to each one's own lattice. The face is an ideal one, in a small cell with no other defect, and energies are electronic unless they say otherwise. The slab is Co40Si40, 9.7 Å thick with its lowest 24 atoms held, in a cell of 0.78 nm² by 23.3 Å. Its k-mesh is 3×3 for structures and 4×4 shifted for energies, which are extrapolated from a Gaussian smearing of 0.2 eV, and have a dipole correction. The slab's runs have no spin, and each state was tested for a magnet from one start in rev-vdW-DF2. Against rev-vdW-DF2's, lengths are +0.9% in RPBE, +0.3% in BEEF-vdW, -0.9% in r²SCAN+rVV10. The guest is counted from InH3 less 3/2 H2, in the gas, and the atom that it replaces from solid Si, which needn't be in equilibrium with this compound.", "search": "One Si atom was replaced in each of 4 of its planes. At each site, PET-MAD relaxed 32 starts up to 1.5 Å off the site, and DFT the lowest one or two that stayed within 2.4 Å of it and left the other atoms on theirs. Any structure in which whole planes of the film had slid was set aside, even if lower, since these values are for the unfaulted film. The guest may be lower between the atoms, on top of the face, or where a neighbour has filled the site, none of which is sought here, and nor is any barrier.", "known_errors": ["Our check against measurements, mostly quoted ones, had only lone atoms in pure metals, with no halogen and only two on a lattice site. It added the interstitials' zero-point energies. For the deepest H's energy against the enthalpy of solution in the bulk, in 14 cases (H), rev-vdW-DF2 was off by a mean 0.11 eV (24% of their mean size), and by 21% in the changes between them, which met our mark. The first figure is 42% in RPBE, 52% in BEEF-vdW and 23% in r²SCAN+rVV10. For the face's state against the deepest, beside the enthalpy of segregation, in 15 cases (C, S, Si and H), rev-vdW-DF2 was off by a mean 0.29 eV (23% of their mean size), and by 56% in the changes between them, which missed our mark. The first figure is 25% in RPBE, 25% in BEEF-vdW and 30% in r²SCAN+rVV10. Those on a lattice site were off by 0.70 eV (50%) and 0.75 eV (79%), against measurements that we had marked beforehand as weak.", "In random samples, the differences between a case's states and tops moved by a mean 0.01 eV (1% of their mean size) and at most 0.10 eV, in 174 cases, with two more k-points each way in rev-vdW-DF2. Lone atoms' formation energies then moved by a mean 0.01 eV (1% of their mean size) and at most 0.14 eV, in 171 cases. The Bader charges' grid wasn't tested.", "Our DFT code, a second code with its own datasets, differed on the energies between states and tops by a mean 0.02 eV (1% of their mean size) and at most 0.14 eV, in 122 cases, and in r²SCAN+rVV10 by a mean 0.02 eV (1% of their mean size) and at most 0.15 eV, in 122 cases. It didn't repeat the formation energies.", "On lattice sites, a larger slab moved those differences in rev-vdW-DF2 by a mean 0.11 eV (13% of their mean size) and at most 0.53 eV, in 18 cases, and the formation energies by a mean 0.09 eV (5% of their mean size) and at most 0.59 eV, in 20 cases.", "Between the atoms, a larger slab moved those differences in rev-vdW-DF2 by a mean 0.08 eV (4% of their mean size) and at most 0.37 eV, in 9 cases, and the formation energies by a mean 0.05 eV (4% of their mean size) and at most 0.20 eV, in 9 cases.", "With three times the starts, on the same potential, 1 of 119 states and 1 of 15 tops were new or over 0.05 eV lower."], "sites": [{"site_under_the_outermost_atoms_Å": 0.0, "the_guest_lies": "in the site", "formation_energy_eV": {"rev-vdW-DF2": -1.41, "RPBE": -0.96, "BEEF-vdW": -1.32, "r²SCAN+rVV10": -1.26, "range": "0.45 eV, 36% of their mean size", "signs": "agree"}, "energy_over_that_at_4.4_Å_eV": {"rev-vdW-DF2": -1.91, "RPBE": -1.96, "BEEF-vdW": -2.07, "r²SCAN+rVV10": -2.02, "range": "0.16 eV, 8% of their mean size", "signs": "agree"}, "in_rev-vdW-DF2": {"move_off_the_site_Å": 0.64, "height_over_the_clean_face's_outermost_atoms_Å": 0.64, "nearest_neighbours_Å": {"Co": [2.55, 2.56, 2.65, 2.8, 2.95], "Si": [2.89, 2.96, 3.11]}, "bader_charge_e": 0.35, "largest_move_of_a_film_atom_Å": 0.13, "it_and_its_neighbours_Å": "In 0.00 0.00 0.64; Co -0.81 -2.32 -0.05; Co -0.80 2.33 -0.04; Co -2.18 -0.02 -0.86; Co 2.34 0.01 -0.89; Si 1.43 2.15 -0.65; Co 0.12 -0.95 -2.15; Si 1.43 -2.24 -0.66; Si -0.72 1.29 -2.09"}}, {"site_under_the_outermost_atoms_Å": 0.6, "the_guest_lies": "beside or over the vacancy, rather than in it", "formation_energy_eV": {"rev-vdW-DF2": -0.95, "RPBE": -0.52, "BEEF-vdW": -0.8, "r²SCAN+rVV10": -0.82, "range": "0.43 eV, 56% of their mean size", "signs": "agree"}, "energy_over_that_at_4.4_Å_eV": {"rev-vdW-DF2": -1.45, "RPBE": -1.52, "BEEF-vdW": -1.55, "r²SCAN+rVV10": -1.58, "range": "0.13 eV, 9% of their mean size", "signs": "agree"}, "in_rev-vdW-DF2": {"move_off_the_site_Å": 1.37, "height_over_the_clean_face's_outermost_atoms_Å": 0.72, "nearest_neighbours_Å": {"Co": [2.41, 2.52, 2.83, 2.85], "Si": [2.78, 2.82]}, "bader_charge_e": 0.38, "largest_move_of_a_film_atom_Å": 0.19, "it_and_its_neighbours_Å": "In 0.00 0.00 0.72; Co 2.28 0.06 -0.06; Co -2.40 0.02 -0.03; Si -1.55 -2.19 -0.02; Si -1.54 2.24 -0.03; Co 0.74 -2.24 -0.84; Co 0.75 2.26 -0.85"}}, {"site_under_the_outermost_atoms_Å": 3.0, "the_guest_lies": "in the site", "formation_energy_eV": {"rev-vdW-DF2": 0.43, "RPBE": 0.91, "BEEF-vdW": 0.68, "r²SCAN+rVV10": 0.67, "range": "0.48 eV, 71% of their mean size", "signs": "agree"}, "energy_over_that_at_4.4_Å_eV": {"rev-vdW-DF2": -0.07, "RPBE": -0.08, "BEEF-vdW": -0.07, "r²SCAN+rVV10": -0.09, "range": "0.02 eV, of values near zero", "signs": "agree"}, "in_rev-vdW-DF2": {"move_off_the_site_Å": 0.11, "height_over_the_clean_face's_outermost_atoms_Å": -2.88, "nearest_neighbours_Å": {"Co": [2.45, 2.49, 2.49, 2.5, 2.53, 2.54, 2.6], "Si": [2.73, 2.76, 2.79, 2.82, 2.83, 2.87]}, "bader_charge_e": 0.44, "largest_move_of_a_film_atom_Å": 0.3, "it_and_its_neighbours_Å": "In 0.00 0.00 -2.88; Co -2.30 0.00 -2.04; Co -0.94 2.30 -3.00; Co -0.03 0.99 -0.59; Co 1.41 -1.39 -4.39; Co 2.40 -0.02 -2.09; Co -0.93 -2.36 -3.05; Co 0.08 0.91 -5.32; Si 1.43 -2.21 -2.16; Si 1.38 2.25 -2.09; Si -2.21 0.86 -4.35; Si 2.24 0.81 -4.39; Si -0.79 -1.41 -5.20; Si -0.88 -1.30 -0.48"}}, {"site_under_the_outermost_atoms_Å": 4.4, "the_guest_lies": "in the site", "formation_energy_eV": {"rev-vdW-DF2": 0.5, "RPBE": 1.0, "BEEF-vdW": 0.75, "r²SCAN+rVV10": 0.76, "range": "0.50 eV, 66% of their mean size", "signs": "agree"}, "in_rev-vdW-DF2": {"move_off_the_site_Å": 0.04, "height_over_the_clean_face's_outermost_atoms_Å": -4.35, "nearest_neighbours_Å": {"Co": [2.47, 2.47, 2.48, 2.48, 2.54, 2.54, 2.55], "Si": [2.76, 2.76, 2.77, 2.78, 2.79, 2.8]}, "bader_charge_e": 0.43, "largest_move_of_a_film_atom_Å": 0.2, "it_and_its_neighbours_Å": "In 0.00 0.00 -4.35; Co -2.29 0.05 -5.29; Co -0.94 -2.29 -4.30; Co 1.42 1.43 -2.91; Co 0.05 -0.93 -6.64; Co 0.10 -0.87 -1.97; Co -0.91 2.37 -4.28; Co 2.37 0.07 -5.27; Si 1.39 -2.23 -5.20; Si -2.21 -0.85 -2.93; Si 1.43 2.23 -5.16; Si -0.85 1.38 -6.61; Si -0.79 1.44 -2.09; Si 2.24 -0.80 -2.88"}}], "doubts": ["Some of these results are doubtful; see the notes after them."], "notes_on_the_results": {"doubts": ["The clean slab may be a magnet, as its test with spin gave no usable energy."]}, "run_times": ["rev-vdW-DF2 single points on a crystal at several volumes in VASP, 2 runs (2 to 8 atoms): 395 to 525 s each on 16 vCPUs (AMD EPYC).", "RPBE single points on a crystal at several volumes in VASP, 2 runs (2 to 8 atoms): 23 to 93 s each on 16 vCPUs (AMD EPYC).", "BEEF-vdW single points on a crystal at several volumes in VASP, 2 runs (2 to 8 atoms): 395 to 598 s each on 16 vCPUs (AMD EPYC).", "r²SCAN+rVV10 single points on a crystal at several volumes in VASP, 2 runs (2 to 8 atoms): 354 to 367 s each on 16 vCPUs (AMD EPYC).", "a search with the learned potential PET-MAD, 5 runs (80 atoms): 56 to 114 s each on 16 vCPUs (AMD EPYC, Intel Xeon).", "rev-vdW-DF2 relaxation of a slab in VASP, with the learned potential PET-MAD choosing the steps, 6 runs (80 atoms): 831 to 1,248 s each on 16 vCPUs (AMD EPYC, Intel Xeon).", "rev-vdW-DF2 single point on a slab in VASP, with Bader's charges by critic2, 5 runs (80 atoms): 638 to 864 s each on 16 vCPUs (AMD EPYC, Intel Xeon).", "RPBE, BEEF-vdW and r²SCAN+rVV10 single points on a slab in VASP, 5 runs (80 atoms): 2,099 to 3,779 s each on 16 vCPUs (AMD EPYC, Intel Xeon).", "rev-vdW-DF2 test for spin in VASP, 5 runs (80 atoms): 3,588 to 10,740 s each on 16 vCPUs (AMD EPYC, Intel Xeon).", "rev-vdW-DF2 relaxation of a molecule, and its single points in four functionals, in VASP, 2 runs (2 to 4 atoms): 132 to 344 s each on 16 vCPUs (AMD EPYC)."]}